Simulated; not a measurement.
{"formula": "Fe7Sn8", "space_group": "P2/m", "property": "surface energy and work function", "of": {"face": "(0 0 1)", "termination": "half a plane of Fe, with Sn at 0.79 Å beneath it as cut"}, "method": {"name": "r²SCAN on a slab", "program": "dft", "known_error": "In our r²SCAN tests on four faces of Fe and Ni, work functions were 0.25 to 1.0 eV too low, and Fe's mean surface energy matched measurement; other magnets' are untested."}, "notes": ["The slab was started in the crystal's magnetic order, and no other was tried at the face.", "The surface stress is rough: in our test on one face of a metal, it went from 0.8 to 1.9 N/m with the mesh and the thickness.", "The moments are sizes, for each element's outermost atoms, however deep those lie. Each is within a sphere whose radius is about 0.4 of its atom's shortest bond, so a change in that bond at the face changes the value by that alone.", "The cut leaves half of one plane on each side, and a face that ends in a whole plane can have very different values.", "The cut breaks 13.0 Fe–Sn (2.64 to 2.69 Å), 8.7 Sn–Sn (2.99 to 3.19 Å) and 4.3 Fe–Fe (2.68 Å) bonds per nm², for the two new faces together.", "The slab is bare and stoichiometric. A learned potential (PET-OMat) chose its cut and starting positions, from which r²SCAN relaxed it. A reconstruction may have been missed, and no other thickness was tried.", "The values leave out spin–orbit coupling.", "The remaining notes are on the crystal's structure and ground state.", "r²SCAN puts the magnetic metals Cr, Fe and Co too low in energy beside many of their compounds, so one that has been made can seem unstable, most of all where that element is among its competing phases. r²SCAN puts grey tin, the reference for Sn, about 0.1 eV per atom too far below white tin, the metal (against the real difference in Mehl et al., arXiv:2010.07168). So a metal's formation energy can be about 0.1 eV too high for each Sn atom, as our fit to measured intermetallics also finds, with a wide scatter. That changes its energy above the hull only where elemental Sn is a competing phase.", "r²SCAN can give a metal moments that are too large, or that the real one lacks, and can choose the wrong order."], "values": {"surface_energy_J_per_m2": 1.0, "work_function_eV": 3.89, "tensile_surface_stress_averaged_over_directions_N_per_m": 0.6, "outer_atoms_move_out_from_slab_middle_A": {"Fe": -0.28}, "moment_within_spheres_of_topmost_atoms_μB": {"Fe": 2.96}, "their_moment_within_spheres_in_the_crystal_μB": {"Fe": 2.55}}, "structure": {"cell": {"a": 5.315, "b": 4.329, "c": 12.117, "beta": 97.47}, "sites": [["Fe", "1a", 0, 0, 0], ["Fe", "1d", 0.5, 0, 0], ["Fe", "1f", 0, 0.5, 0.5], ["Fe", "2m", 0.3074, 0, 0.2063], ["Fe", "2n", 0.1317, 0.5, 0.2935], ["Sn", "2m", 0.187, 0, 0.8085], ["Sn", "2m", 0.2417, 0, 0.4345], ["Sn", "2n", 0.2699, 0.5, 0.0724], ["Sn", "2n", 0.3722, 0.5, 0.6668]], "relaxed_in": "r²SCAN", "starting_structure": "a guess, made by putting other elements into another crystal's structure, and relaxing or resizing it with learned potentials", "slab": {"atoms": 30, "thickness_A": 12.0, "surface_cell": {"a": 5.31, "b": 8.66, "gamma": 90.0}}}, "ground_state": {"method": "r²SCAN", "program": "dft", "energy_above_hull_meV_per_atom": 129, "magnetic_order": "ferromagnetic"}, "notes_on_the_results": {"notes": ["Another cut of this face gives 0.9 J/m², as the mean of its two sides."]}, "run_times": {"this_property": ["The learned potential PET-OMat, first guess at the structure, which DFT may not use (15 atoms): 8 s on 4 vCPUs (Intel Xeon).", "The learned potential PET-OMat, screening and relaxations of candidate slabs, 3 runs (at most 96 atoms): from 46 s (1 face) to 3.6 min (15 faces) on 16 vCPUs, summing to 6.0 min.", "r²SCAN relaxation in a fixed cell, 5 runs (spin-polarised, cell with vacuum): from 40 s (15 atoms, 63 k-points, 5 steps) to 10 min (90 atoms, 15 k-points, 8 steps) on 16 vCPUs (AMD EPYC), summing to 17 min.", "r²SCAN single point, 10 runs (spin-polarised): from 1.7 min (30 atoms, 77 k-points, cell with vacuum) to 12 min (90 atoms, 35 k-points, cell with vacuum) on 16 vCPUs, summing to 40 min.", "Together these used 17 vCPU-hours.", "These runs were for 5 cuts of its faces together."]}}